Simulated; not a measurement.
{"material": "amorphous P₀.₉Pr₀.₁O₂.₄ on GaN", "family": "amorphous insulators on GaN and silicon carbide", "design": {"channel": "GaN", "host": "P", "guest": "Pr", "share": 0.1, "nitrogen": 0}, "what": "one cell of amorphous P₀.₉Pr₀.₁O₂.₄", "formula": "Pr3O77P29", "method": "Quenched from the melt with the learned potential PET-MAD, which also gave the vibrations, and relaxed with its cell in r²SCAN (our DFT code). The gap with vibrations is from one snapshot, so its difference from the gap at rest is noisy. A gap is at Γ. It passes over one filled level for every 20 anions, and up to as many empty ones that are spread over fewer than ten atoms. The optical permittivity is from r²SCAN in VASP.", "check_against_measurements": {"summary": "Barriers for holes were compared with 18 photoemission values from three groups, mostly of simple oxides on GaN. A change of insulator within one group's values was 0.63 eV off, against 1.03 eV for predicting no change, but among the metal oxides alone it was hardly better than predicting no change. Barriers for electrons failed the same check (1.6 eV off, no better than no change), and oxynitrides, the interface's own dipole and the other properties are unchecked.", "properties": {"barrier for holes": {"bar": "missed, with an error in a change of 0.63 eV, where 0.5 was allowed and predicting no change gives 1.03", "least_change_taken_as_resolved": "0.65 eV"}}, "failed": {"barrier for electrons": "an error in a change of 1.63 eV, against a bar of 0.50 and 1.60 for predicting no change"}}, "known_limit": "Against 12 measured cases on GaN and SiC, ten of this method's conduction edges were within about 0.8 eV, as often high as low. MgO's was about 3 eV too low, and that of an oxide of Al and Ti 1.5 eV too high. So a change in the barrier for electrons between insulators was no better than predicting none. Where our DFT code holds a lanthanide's 4f shell in the core, it uses pslibrary's PAW files with an added f projector. That projector was set by agreement with VASP, so a repeat in VASP isn't wholly independent.", "caveats": ["The learned potential treated Pr as La. DFT has Pr with its 4f shell in the core, so the edges leave out any 4f levels.", "By our own rule, a cell is partly crystallised if its cations' strongest Bragg peak is over half a perfect crystal's. Glassy ones have 0.15 to 0.4 of it, and some lie between.", "The hybrid's gaps of these glasses can miss those of real films by about 2 eV either way. Silica's is 9.9 eV against a measured 8.9 (Afanas'ev and Stesmans, 2000), and MgO's barriers on GaN are 2.3 eV for holes and 0.1 for electrons, against a measured 1.2 and 2.8 (Supardan and colleagues, 2019)."], "quench_ps": 14.1, "partly_crystallised": false, "density_g_cm3": 2.365, "optical_permittivity_zz": 2.159, "gap_ev": {"r2scan": 5.478, "hse06": 6.592, "dielectric_dependent_pbe0": 9.62, "dielectric_dependent_pbe0_with_vibrations": 9.254}, "cations": {"P": {"anions_around": 4.0, "median_bond_angstrom": 1.567}, "Pr": {"anions_around": 7.667, "median_bond_angstrom": 2.473}}, "largest_force_left_ev_angstrom": 0.58, "structure_from_learned_potential": {"lattice_angstrom": [[12.366, 0.0, 0.0], [0.0, 12.366, 0.0], [0.0, 0.0, 12.366]], "sites_fractional": [["Pr", 0.9174, 0.2682, 0.9504], ["P", 0.7359, 0.8922, 0.3591], ["P", 0.7546, 0.8527, 0.8111], ["O", 0.3041, 0.9803, 0.6808], ["P", 0.0536, 0.5274, 0.8669], ["O", 0.6117, 0.2112, 0.8328], ["P", 0.0235, 0.2876, 0.5679], ["O", 0.772, 0.4073, 0.9352], ["O", 0.2634, 0.7624, 0.4022], ["O", 0.2434, 0.159, 0.3597], ["O", 0.8403, 0.2571, 0.7774], ["P", 0.8302, 0.2162, 0.6636], ["O", 0.7467, 0.9882, 0.4262], ["O", 0.776, 0.4573, 0.2292], ["O", 0.9194, 0.112, 0.6599], ["O", 0.0525, 0.2147, 0.4804], ["O", 0.9757, 0.7881, 0.4672], ["O", 0.4868, 0.2024, 0.2043], ["P", 0.2051, 0.0195, 0.6043], ["P", 0.6551, 0.481, 0.2058], ["P", 0.0254, 0.1295, 0.7254], ["P", 0.1025, 0.8367, 0.9321], ["O", 0.1216, 0.7896, 0.0553], ["O", 0.5744, 0.1979, 0.3845], ["O", 0.4007, 0.2079, 0.4812], ["O", 0.496, 0.0289, 0.3075], ["O", 0.8767, 0.6469, 0.0665], ["P", 0.3167, 0.7663, 0.2951], ["P", 0.0141, 0.0164, 0.0571], ["O", 0.7699, 0.888, 0.242], ["O", 0.079, 0.9586, 0.9586], ["O", 0.2236, 0.5302, 0.5415], ["O", 0.0821, 0.9605, 0.1579], ["O", 0.0207, 0.4116, 0.8713], ["O", 0.6024, 0.86, 0.3553], ["O", 0.8201, 0.7383, 0.7974], ["O", 0.1456, 0.571, 0.8079], ["O", 0.0161, 0.1281, 0.8438], ["P", 0.4739, 0.3314, 0.2151], ["O", 0.45, 0.5406, 0.7563], ["P", 0.5491, 0.9073, 0.7415], ["P", 0.964, 0.5697, 0.0805], ["O", 0.057, 0.5678, 0.994], ["O", 0.5442, 0.3596, 0.5099], ["O", 0.9006, 0.3038, 0.5911], ["O", 0.0457, 0.7818, 0.2429], ["P", 0.6612, 0.4167, 0.9755], ["P", 0.1237, 0.8441, 0.1695], ["O", 0.9905, 0.7838, 0.9006], ["O", 0.2423, 0.329, 0.4822], ["O", 0.7509, 0.1552, 0.9689], ["O", 0.5985, 0.3657, 0.2256], ["P", 0.4922, 0.2842, 0.4388], ["O", 0.5452, 0.8959, 0.1592], ["O", 0.9026, 0.6662, 0.3224], ["O", 0.1121, 0.0411, 0.6897], ["O", 0.0348, 0.1331, 0.0595], ["O", 0.1927, 0.8203, 0.8599], ["O", 0.8415, 0.2822, 0.1396], ["O", 0.0072, 0.7445, 0.6996], ["O", 0.5831, 0.4767, 0.8962], ["O", 0.4092, 0.8567, 0.3128], ["P", 0.2715, 0.2081, 0.462], ["O", 0.2357, 0.8507, 0.2172], ["O", 0.6099, 0.3041, 0.0075], ["P", 0.2108, 0.4168, 0.5813], ["P", 0.8792, 0.379, 0.2009], ["P", 0.5057, 0.4466, 0.7962], ["O", 0.3121, 0.7784, 0.6377], ["O", 0.5813, 0.3732, 0.7186], ["O", 0.9326, 0.4476, 0.0953], ["O", 0.8157, 0.939, 0.7596], ["O", 0.0694, 0.2401, 0.6839], ["O", 0.9439, 0.5956, 0.8311], ["P", 0.6335, 0.1844, 0.9554], ["Pr", 0.1437, 0.711, 0.5464], ["P", 0.0218, 0.6594, 0.2899], ["O", 0.2584, 0.375, 0.6805], ["O", 0.0367, 0.5904, 0.1861], ["O", 0.6076, 0.5724, 0.2601], ["O", 0.9523, 0.383, 0.2925], ["O", 0.3461, 0.6764, 0.2259], ["O", 0.6668, 0.1058, 0.2228], ["O", 0.2434, 0.1344, 0.5688], ["O", 0.434, 0.8604, 0.7921], ["O", 0.4341, 0.341, 0.3361], ["O", 0.4466, 0.3365, 0.8354], ["P", 0.3725, 0.871, 0.679], ["P", 0.523, 0.262, 0.7567], ["P", 0.8774, 0.7178, 0.4502], ["O", 0.47, 0.1888, 0.6834], ["O", 0.0998, 0.6257, 0.3719], ["O", 0.6405, 0.8191, 0.7438], ["O", 0.1758, 0.9356, 0.5267], ["O", 0.5618, 0.1034, 0.0059], ["O", 0.4876, 0.9013, 0.6239], ["O", 0.5814, 0.0104, 0.7857], ["P", 0.565, 0.1314, 0.2771], ["P", 0.5182, 0.9037, 0.2751], ["O", 0.0774, 0.4014, 0.5733], ["O", 0.7721, 0.7834, 0.4194], ["P", 0.9442, 0.7165, 0.7961], ["O", 0.7193, 0.8563, 0.9273], ["Pr", 0.7102, 0.9716, 0.0773], ["O", 0.7281, 0.1892, 0.6133], ["O", 0.9031, 0.9721, 0.059], ["O", 0.4106, 0.3822, 0.1318], ["O", 0.8545, 0.6292, 0.5242], ["O", 0.6468, 0.4902, 0.0765]]}, "structure_after_r2scan": {"lattice_angstrom": [[11.623, 1.07, 0.061], [1.07, 11.643, 0.196], [0.061, 0.196, 13.364]], "sites_fractional": [["Pr", 0.8937, 0.2814, 0.9546], ["P", 0.7255, 0.892, 0.3446], ["P", 0.8047, 0.8313, 0.8209], ["O", 0.3265, 0.9471, 0.6815], ["P", 0.1107, 0.4842, 0.9207], ["O", 0.6004, 0.1948, 0.8321], ["P", 0.0043, 0.3035, 0.5896], ["O", 0.7113, 0.4302, 0.9435], ["O", 0.2085, 0.8426, 0.3656], ["O", 0.245, 0.1407, 0.3819], ["O", 0.8159, 0.2948, 0.7871], ["P", 0.8096, 0.2449, 0.6859], ["O", 0.723, 0.0014, 0.3943], ["O", 0.7127, 0.5109, 0.1664], ["O", 0.9184, 0.1282, 0.6873], ["O", 0.0456, 0.2121, 0.5195], ["O", 0.9784, 0.7762, 0.4668], ["O", 0.4714, 0.2633, 0.1997], ["P", 0.2195, 0.0152, 0.6179], ["P", 0.5785, 0.5407, 0.1637], ["P", 0.0285, 0.1461, 0.745], ["P", 0.164, 0.8193, 0.935], ["O", 0.1657, 0.7567, 0.0464], ["O", 0.5828, 0.2106, 0.3552], ["O", 0.4184, 0.1925, 0.4717], ["O", 0.4789, 0.0665, 0.2774], ["O", 0.8714, 0.686, 0.1018], ["P", 0.3204, 0.7924, 0.316], ["P", 0.0313, 0.0013, 0.0535], ["O", 0.7738, 0.8722, 0.2405], ["O", 0.1113, 0.9488, 0.9598], ["O", 0.2098, 0.5306, 0.5414], ["O", 0.1227, 0.9406, 0.1433], ["O", 0.0401, 0.391, 0.9119], ["O", 0.5872, 0.8695, 0.3372], ["O", 0.8998, 0.7112, 0.8014], ["O", 0.2357, 0.466, 0.9398], ["O", 0.0227, 0.1398, 0.8543], ["P", 0.4237, 0.3915, 0.2409], ["O", 0.3504, 0.545, 0.7541], ["P", 0.5795, 0.8725, 0.7456], ["P", 0.9567, 0.5788, 0.0945], ["O", 0.0409, 0.5755, 0.0032], ["O", 0.546, 0.3477, 0.5037], ["O", 0.8698, 0.3309, 0.6083], ["O", 0.0617, 0.7614, 0.2127], ["P", 0.5894, 0.4242, 0.9673], ["P", 0.1582, 0.8067, 0.1534], ["O", 0.0611, 0.7714, 0.886], ["O", 0.2305, 0.3249, 0.4857], ["O", 0.7533, 0.1465, 0.9642], ["O", 0.5389, 0.4475, 0.241], ["P", 0.4936, 0.2841, 0.4326], ["O", 0.5402, 0.9101, 0.1514], ["O", 0.9275, 0.6651, 0.3212], ["O", 0.1353, 0.0537, 0.7076], ["O", 0.022, 0.1278, 0.0566], ["O", 0.2738, 0.8015, 0.8824], ["O", 0.8023, 0.3046, 0.1223], ["O", 0.0835, 0.736, 0.6959], ["O", 0.4993, 0.4819, 0.8873], ["O", 0.381, 0.9026, 0.2852], ["P", 0.2797, 0.1936, 0.47], ["O", 0.2788, 0.77, 0.1981], ["O", 0.5667, 0.2979, 0.9917], ["P", 0.1948, 0.4134, 0.579], ["P", 0.8263, 0.4055, 0.1787], ["P", 0.4277, 0.4444, 0.7947], ["O", 0.3753, 0.7579, 0.5899], ["O", 0.5295, 0.3764, 0.7227], ["O", 0.9107, 0.461, 0.0929], ["O", 0.8507, 0.9316, 0.782], ["O", 0.053, 0.2654, 0.7029], ["O", 0.0807, 0.5686, 0.8179], ["P", 0.6239, 0.1715, 0.9478], ["Pr", 0.1726, 0.7307, 0.5154], ["P", 0.0507, 0.6409, 0.2773], ["O", 0.2465, 0.3583, 0.671], ["O", 0.0468, 0.5568, 0.1886], ["O", 0.5283, 0.6618, 0.1751], ["O", 0.8747, 0.4042, 0.2781], ["O", 0.3968, 0.6905, 0.3585], ["O", 0.66, 0.1147, 0.1896], ["O", 0.2688, 0.1221, 0.575], ["O", 0.4793, 0.7894, 0.7605], ["O", 0.4056, 0.3656, 0.3555], ["O", 0.3996, 0.3195, 0.8294], ["P", 0.4208, 0.8353, 0.6563], ["P", 0.5012, 0.2494, 0.7551], ["P", 0.8908, 0.702, 0.4405], ["O", 0.4669, 0.1711, 0.6852], ["O", 0.1487, 0.6121, 0.3461], ["O", 0.7028, 0.7944, 0.7467], ["O", 0.173, 0.9402, 0.5498], ["O", 0.5646, 0.0827, 0.9963], ["O", 0.5352, 0.8892, 0.6283], ["O", 0.5641, 0.9718, 0.8089], ["P", 0.559, 0.1586, 0.2518], ["P", 0.5025, 0.9291, 0.2558], ["O", 0.0523, 0.419, 0.5762], ["O", 0.768, 0.7801, 0.4151], ["P", 0.0353, 0.6985, 0.7908], ["O", 0.7596, 0.8234, 0.9256], ["Pr", 0.7247, 0.9369, 0.0741], ["O", 0.7058, 0.2139, 0.6445], ["O", 0.9288, 0.9434, 0.0608], ["O", 0.3251, 0.4551, 0.1867], ["O", 0.8769, 0.6007, 0.5016], ["O", 0.5395, 0.4932, 0.0606]]}, "run_times": ["r²SCAN and HSE06 on the channel's crystal in our DFT code (4 atoms): 11 s on 16 vCPUs (Intel Xeon).", "melt, quench and vibrations of the glass with PET-MAD, 6 runs (109 atoms): 1,444 to 2,428 s each on 4 vCPUs (AMD EPYC, Intel Xeon).", "r²SCAN relaxation of the glass in our DFT code, 6 runs (109 atoms): 624 to 839 s each on 16 vCPUs (Intel Xeon).", "levels of the glass in our DFT code, once with HSE06 and twice with dielectric-dependent PBE0, 6 runs (109 atoms): 352 to 709 s each on 16 vCPUs (Intel Xeon).", "melt and quench of the insulator on the channel with PET-MAD, 10 runs (286 atoms): 937 to 1,211 s each on 16 vCPUs (AMD EPYC, Intel Xeon).", "r²SCAN relaxation of the stack in our DFT code, 10 runs (376 atoms): 706 to 2,270 s each on 16 vCPUs (Intel Xeon)."]}